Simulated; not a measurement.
{"formula": "Ag5InTe6", "space_group": "C2/m", "property": "band gap", "method": {"name": "HSE06, without phonons or spin–orbit coupling, but for the values that name the coupling", "program": "dft", "known_error": "In our tests HSE06 closed several narrow gaps, of up to 0.3 eV, and an optical one of 0.75 eV. A zero can also be false where the real crystal has a lower symmetry."}, "notes": ["The calculation keeps the crystal's symmetry, so it could miss a gap that needs orbitals or charges to order, or atoms to pair."], "values": {"band_gap_eV": 0.0, "band_gap_with_spin_orbit_eV": 0.0}, "structure": {"cell": {"a": 7.286, "b": 12.351, "c": 7.2, "beta": 110.24}, "sites": [["Ag", "2a", 0, 0, 0], ["Ag", "4g", 0, 0.342, 0], ["Ag", "4h", 0, 0.1713, 0.5], ["In", "2d", 0, 0.5, 0.5], ["Te", "4i", 0.2195, 0, 0.7346], ["Te", "8j", 0.2286, 0.3308, 0.7614]], "relaxed_in": "r²SCAN+rVV10", "starting_structure": "a calculated one from the Alexandria database"}, "ground_state": {"method": "r²SCAN+rVV10", "program": "dft", "energy_above_hull_meV_per_atom": 50, "band_gap_eV": 0.0, "band_gap_with_spin_orbit_eV": 0.0, "magnetic_order": "none"}, "notes_on_the_results": {"notes": ["When HSE06 is made self-consistent with spin–orbit coupling, there is still no gap."]}, "run_times": {"this_property": ["HSE06 single point with band energies (12 atoms, 63 k-points, bands at 12 k-points): 61 s on 16 vCPUs (Intel Xeon).", "HSE06 single point (12 atoms, 63 k-points): 54 s on 16 vCPUs (Intel Xeon).", "r²SCAN+SOC single point with band energies (12 atoms, 100 k-points, with a search for the band edges over many further k-points): 1.8 min on 16 vCPUs (AMD EPYC).", "HSE06+SOC single point with band energies (12 atoms, 63 k-points, bands at 5 k-points): 6.1 min on 32 vCPUs (Intel Xeon).", "r²SCAN single point (12 atoms, 32 k-points): 15 s on 4 vCPUs (Intel Xeon).", "r²SCAN single point (12 atoms, 288 k-points): 13 s on 16 vCPUs (AMD EPYC).", "r²SCAN single point with band energies (12 atoms, 160 k-points, bands at 241 k-points): 27 s on 16 vCPUs (AMD EPYC).", "Together these used 4.4 vCPU-hours."]}}